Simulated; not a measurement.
{"formula": "In", "space_group": "Im-3m", "property": "relaxed structure and formation energy", "method": {"name": "r²SCAN", "program": "dft", "known_error": "On elements in our tests, it missed measured volumes by 1.5% on average. Its competing phases and elements may have used any of our builds. Put on one zero, their energies agreed within 0.13 meV per atom in nine of ten, but about one magnetic run in fifty ended in another state."}, "notes": ["A learned potential took the relaxation's first steps, and DFT finished it. No distortion of lower symmetry was looked for, except any that an order of spins or orbitals brings, so the crystal may be unstable against one.", "The hull is built from a list of measured and predicted phases of these elements, in the same method. Most of those were relaxed by a learned potential and then loosely by DFT, which in a few left the potential's cell as it was.", "The states at the Fermi level are averaged over about 0.1 eV."], "caution": "Some of these results are doubtful; see the notes after them.", "structure": {"cell": {"a": 3.763}, "sites": [["In", "2a", 0, 0, 0]], "relaxed_in": "r²SCAN", "before_relaxation": {"source": "a calculated one from the Open Quantum Materials Database", "space_group": "Im-3m", "cell": {"a": 3.755}, "sites": [["In", "2a", 0, 0, 0]]}}, "values": {"formation_energy_eV_per_atom": 0.024, "cohesive_energy_eV_per_atom": 2.37, "band_gap_eV": 0.0, "states_at_fermi_level_per_eV_per_atom": 0.45, "unenhanced_sommerfeld_coefficient_mJ_per_K2_per_mol_of_atoms": 1.06, "density_g_per_cm3": 7.16, "volume_Å3_per_atom": 26.64, "magnetic_order": "none", "dimensions_of_bonding": 3, "is_polar": false, "nearest_neighbours_Å": {"In–In": 3.26}, "neighbours": {"In": "8 In at 3.26 Å [cube]"}}, "measured": ["Measured on In (face-centered tetragonal, I4/mmm): Sommerfeld coefficient 1.7 mJ/(K²·mol of atoms).", "Measured on In (I4/mmm): Sommerfeld coefficient 1.69 mJ/(K² mol of atoms) (from the heat capacity).", "Measured on In (I4/mmm): Sommerfeld coefficient 1.672 mJ/(K²·mol of atoms).", "Measured on In (I4/mmm): band gap 0 eV (a metal, no gap).", "Measured on In (phase not stated): band gap 0 eV (a metal, no gap).", "Measured on In (I4/mmm): cohesive energy 2.52 eV per atom (0 K).", "Measured on In (face-centred tetragonal, I4/mmm): density 7.3 g/cm³ (293 K).", "Measured on In (A6, I4/mmm): density 7.31 g/cm³ (298 K).", "Measured on In (distorted fcc, I4/mmm): density 7.3 g/cm³.", "Measured on In (I4/mmm): volume 26.14 Å³/atom (diffraction).", "Measured on In (I4/mmm): volume 26.02 Å³/atom (diffraction)."], "notes_on_the_results": {"notes": ["In a separate calculation of its elastic constants at 0 K, a strain lowered the structure's energy, so it came out mechanically unstable. These values are for it undistorted.", "The formation energy is relative to tetragonal In.", "Another structure of this formula, a measured one (COD 2100456) in space group I4/mmm, lies 24 meV per atom below the crystal. That structure has a formation energy of 0.000 eV per atom and 26.2 Å³ per atom, and is listed with 1 atom in its primitive cell. On its own mesh of k-points, that structure's gap is zero in r²SCAN.", "No moments survive from a start with parallel spins."]}, "run_times": {"relaxation_and_ground_state": ["The learned potential PET-MAD, first guess at the structure, which DFT may not use (1 atom): 11 s on 4 vCPUs (AMD EPYC).", "r²SCAN single point (1 atom, 7×7×7 k-mesh, spin-polarised): 4 s on 4 vCPUs (AMD EPYC).", "r²SCAN relaxation, 2 runs (1 atom): 7 s (15×15×15 k-mesh, 4 steps) and 10 s (20×20×20 k-mesh, 5 steps) on 4 vCPUs (AMD EPYC).", "r²SCAN single point with band energies (1 atom, 12×12×12 k-mesh, bands at 256 k-points): 4 s on 4 vCPUs (AMD EPYC).", "Together these used 2.4 vCPU-minutes."]}}